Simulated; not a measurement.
{"subject": "A step of wet etching: the Ge–Si bond of Ge(SiH₃)₃–SiH₃, attacked in water by HF with H₃O⁺, with 3 further water molecules", "context": "The cluster is a free molecule that stands for one site of SiGe, with no lattice to hold it. The etchant is met in acidified HF. Clusters and etchants are crossed systematically, so this needn't be a workable etch, and one step's rate isn't a film's etch rate.", "cluster_smiles": "[SiH3][Ge:1]([SiH3])([SiH3])[SiH3:2]", "etchant_smiles": "[FH:3].[OH3+]", "numbered_atoms": "1 is the centre, 2 leaves it, and 3 or an atom like it attacks. Protons on N, O, S and halogens are free to move, so the names are of the starting forms.", "total_charge": 1, "method": {"search": "A learned potential (OrbMol-v2), with a correction for the solvent that we fitted to DFT, searched at random for the complexes, intermediates and saddles, with protons passing directly or by way of the other molecules. It kept only paths on which the named etchant breaks the named bond, though a water may bind the centre too, and which leave the cluster's other bonds whole. So an attack by another of the molecules, on another bond or on a capping group may be faster. Most of that search ran on a quicker network that we taught to copy the potential, which then refined the lowest. All structures are closed shells, so no path by way of radicals, or of the solid's own electrons and holes, was searched.", "structures_and_vibrations": "B3LYP-D4 in PySCF, in a C-PCM continuum of water with SMD's radii (but at least 2 Å for metals), then converged the lowest candidates, followed each saddle downhill to both its ends by relaxations in short steps, and gave the vibrations, by differences of its forces. Its basis is def2-SVP on H to F, and def2-TZVP on heavier atoms without the main groups' f functions, with diffuse functions on N, chalcogens and halogens. Every structure, vibration and energy here is from DFT or beyond. ", "energies": "Final energies are single points by PySCF, in the def2-TZVPD basis with density fitting, in SMD's continuum of water at 25 °C, with SMD18's radii for Br and I and at least 2 Å for each metal. Elements past Kr have def2's scalar-relativistic core potentials, and there is no other relativity, no spin–orbit coupling and no counterpoise correction. The second continuum is C-PCM, with 1.2 times the van der Waals radii (1.32 Å for H, and at least 2.4 Å for metals) and no surface tensions. The values in a vacuum are on the same structures. There most ions with two or more negative charges don't bind their last electrons, which only the basis holds in. CCSD(T) is a composite estimate of its basis limit in a vacuum, with ωB97M-V's solvation energy added: Hartree–Fock in quadruple zeta, MP2's correlation extrapolated from triple and quadruple zeta (both by PySCF), and Psi4's DLPNO-CCSD(T) less its local MP2 in triple zeta, with its normal cut-offs, but for a tight one on pairs and looser ones on triples. The bases are jun-cc-pV(n+d)Z for H, B to F and Al to Cl, cc-pwCVnZ for the d block, and aug-cc-pwCVnZ less its highest diffuse shell for the heavier p block, with core potentials from Cu on. The d block's outer cores and the heavier p block's d shells are correlated, and other cores are frozen. On 14 small reactions of ours, the local approximation was 0.014 eV (0.6% of their mean size) from canonical CCSD(T) on average, and at most 0.04 eV (3%), and bound every complex a little too weakly.", "charges_and_bond_orders": "Charges, Wiberg's bond orders (both in intrinsic atomic orbitals) and frontier levels are ωB97M-V's in SMD. Atoms are numbered by their lines in that point's own structure, and angles are in degrees.", "free_energies": "A free energy adds to each method's energy the zero-point and thermal terms of a rigid rotor and harmonic oscillator, with Grimme's free-rotor entropy for soft modes, at 1 mol/L. Each state is the lowest arrangement that was found for it, with no symmetry number or entropy of conformers, so values are for one bond. Changes of conformer and of hydrogen bonds, the moves of protons away from an intermediate's centre or within the reactants' and products' complexes, and a metal's uptake of water are all taken to be fast.", "barriers_and_rates": "The barrier is the largest rise in free energy along the path, from the separate reactants, their complex, or any intermediate that is reached before that rise's top. B3LYP-D4, with estimated thermal terms, judges which minima off the path are so reached. But where such a minimum seemed deep enough to raise the barrier, and its way in lay within about 30 kJ/mol of that top, ωB97M-V at 25 °C settles it for all methods. Every method's barrier is along the path that is lowest by ωB97M-V, which needn't be its own lowest. Rates are Eyring's, with no tunnelling or recrossing. The continuum is that of pure water at 25 °C at every temperature, which is a rough stand-in for a hot or concentrated bath, and its own entropy is counted in the energy. Bringing molecules together costs a gas's entropy here, so a barrier from the separate reactants probably grows too fast with temperature, by roughly 15 kJ/mol in 100 K, and these rates give no reliable activation energy."}, "known_errors": "These calculations missed their check against measurements, in every method. On 31 measured rates of molecules in water, ωB97M-V's barriers are 13 kJ/mol (17%) off on average, which is over a hundredfold in rate. It orders 49 of 53 clearly different pairs of molecules' rates rightly, but its differences are about as far off as the measured ones are large. Against 19 etch rates of Si, Ge and their compounds, each taken as one site's barrier, it's 27 kJ/mol (30%) off, and orders only 16 of 21 clear pairs rightly, so it doesn't predict selectivities. Its 22 activation energies are 30 kJ/mol (51%) too low on average. No molecule tested an oxidation, fluoride's attack on Si, or any bond of Si or Ge but Si–O, and nothing tested HfO₂, ZrO₂, a low-k film or any III–V compound but AlN. For bonds of Ge, ωB97M-V rightly makes SiGe slower than Si in TMAH, but with a barrier 40 kJ/mol (46%) too high. That of Ge in H₂O₂ is 57 (83%) too high, which wrongly makes it slower than Si there, though it really etches far faster. In our own tests, three new searches in place of the one, with an earlier and less thorough way of following them up, moved 102 barriers by 4 kJ/mol (6%) on average, 13 of them by over 10, and by at most 26. Converging and vibrating the structures again in a triple-zeta basis on every atom moved 21 smaller cases' barriers by 1.2 kJ/mol (1.4%) on average, and by at most 4. The forces leave out the grid's response. Adding it, on a finer grid, moved 34 structures' free energies by 0.3 kJ/mol on average (0.4% of a typical barrier), and by at most 3.", "separate_reactants": {"about": "The zero of every level is the cluster alone at 1 mol/L, and the etchant together with its waters at 1 mol/L, each in the continuum. That leaves out the coming together of HF and H₃O⁺ from a dilute bath, whose free energy is +21 kJ/mol by ωB97M-V at 1 mol/L, from three waters round each.", "cluster": {"centre": "Ge2", "centre's_charge": -0.31, "centre's_neighbours": [{"atoms": "Ge2–Si5", "group": "SiH₃, which leaves", "length_ang": 2.39, "bond_order": 0.98, "charge": 0.46}, {"atoms": "Ge2–Si1", "group": "SiH₃", "length_ang": 2.391, "bond_order": 0.98, "charge": 0.46, "angle_from_the_leaving_atom": 109}, {"atoms": "Ge2–Si3", "group": "SiH₃", "length_ang": 2.39, "bond_order": 0.98, "charge": 0.46, "angle_from_the_leaving_atom": 110}, {"atoms": "Ge2–Si4", "group": "SiH₃", "length_ang": 2.39, "bond_order": 0.98, "charge": 0.46, "angle_from_the_leaving_atom": 110}], "highest_filled_eV": -9.599, "lowest_empty_eV": 0.896}, "etchant_with_its_waters": {"molecules": "HF + H₃O⁺ + 3 H₂O", "highest_filled_eV": -12.274, "imaginary_modes_counted_as_real_per_cm": ["30i"]}}, "mechanism": "direct: no adduct of the new group was found to lie on the path", "lowest_path_found": [{"point": "the reactants' complex", "molecules": "GeSi₄H₁₂ + HF + H₃O⁺ + 3 H₂O", "free_energy_at_25_C_kJ_per_mol": {"ωB97M-V": 33.6, "PBE0-D3(BJ)": 32.0, "r²SCAN-D4": 34.2, "LC-ωPBE-D3(BJ)": 31.8, "ωB97M-V in C-PCM": 40.4}, "energy_without_thermal_terms_by_ωB97M-V_kJ_per_mol": -20.5, "centre": "Ge2", "centre's_charge": -0.31, "centre's_neighbours": [{"atoms": "Ge2–Si5", "group": "SiH₃, which leaves", "length_ang": 2.392, "bond_order": 0.98, "charge": 0.46}, {"atoms": "Ge2–Si1", "group": "SiH₃", "length_ang": 2.394, "bond_order": 0.98, "charge": 0.46, "angle_from_the_leaving_atom": 108}, {"atoms": "Ge2–Si3", "group": "SiH₃", "length_ang": 2.391, "bond_order": 0.98, "charge": 0.45, "angle_from_the_leaving_atom": 114}, {"atoms": "Ge2–Si4", "group": "SiH₃", "length_ang": 2.392, "bond_order": 0.99, "charge": 0.46, "angle_from_the_leaving_atom": 109}]}, {"point": "saddle 1", "what": "Between the two ends of its descents, Ge2–F6 forms, Ge2–Si5 breaks, H23 moves from F6 to O10, H27 moves from O8 to Si5 and H28 moves from O7 to O8.", "unstable_mode_per_cm": "1301i", "that_mode_mostly_changes": ["O8–H27", "Si5–H27"], "free_energy_at_25_C_kJ_per_mol": {"ωB97M-V": 198.6, "PBE0-D3(BJ)": 201.2, "r²SCAN-D4": 194.0, "LC-ωPBE-D3(BJ)": 205.0, "ωB97M-V in C-PCM": 197.1}, "energy_without_thermal_terms_by_ωB97M-V_kJ_per_mol": 148.0, "centre": "Ge2", "centre's_charge": -0.12, "centre's_neighbours": [{"atoms": "Ge2–Si5", "group": "SiH₄, which leaves", "length_ang": 2.648, "bond_order": 0.51, "charge": 0.53}, {"atoms": "Ge2–Si1", "group": "SiH₃", "length_ang": 2.404, "bond_order": 0.96, "charge": 0.49, "angle_from_the_leaving_atom": 115}, {"atoms": "Ge2–Si3", "group": "SiH₃", "length_ang": 2.398, "bond_order": 0.96, "charge": 0.49, "angle_from_the_leaving_atom": 102}, {"atoms": "Ge2–Si4", "group": "SiH₃", "length_ang": 2.414, "bond_order": 0.93, "charge": 0.5, "angle_from_the_leaving_atom": 87}, {"atoms": "Ge2–F6", "group": "FH", "length_ang": 2.86, "bond_order": 0.04, "charge": -0.56, "hydrogen_bonds_accepted": 0, "angle_from_the_leaving_atom": 156}], "other_changing_bonds": [{"atoms": "Si5–H27", "length_ang": 1.807, "bond_order": 0.38}, {"atoms": "F6–H23", "length_ang": 1.016, "bond_order": 0.55}, {"atoms": "O8–H27", "length_ang": 1.437, "bond_order": 0.24}, {"atoms": "O10–H23", "length_ang": 1.405, "bond_order": 0.27}]}, {"point": "the products' complex", "molecules": "GeSi₃H₉F + SiH₄ + H₃O⁺ + 3 H₂O", "free_energy_at_25_C_kJ_per_mol": {"ωB97M-V": 30.2, "PBE0-D3(BJ)": 53.7, "r²SCAN-D4": 45.7, "LC-ωPBE-D3(BJ)": 44.9, "ωB97M-V in C-PCM": 36.9}, "energy_without_thermal_terms_by_ωB97M-V_kJ_per_mol": -18.4, "centre": "Ge2", "centre's_charge": 0.33, "centre's_neighbours": [{"atoms": "Ge2–Si5", "group": "SiH₄, which leaves", "length_ang": 4.327, "bond_order": 0, "charge": 0.57}, {"atoms": "Ge2–Si1", "group": "SiH₃", "length_ang": 2.403, "bond_order": 0.97, "charge": 0.46}, {"atoms": "Ge2–Si3", "group": "SiH₃", "length_ang": 2.405, "bond_order": 0.97, "charge": 0.46}, {"atoms": "Ge2–Si4", "group": "SiH₃", "length_ang": 2.407, "bond_order": 0.97, "charge": 0.45}, {"atoms": "Ge2–F6", "group": "F", "length_ang": 1.87, "bond_order": 0.52, "charge": -0.55, "hydrogen_bonds_accepted": 2}]}], "barrier": {"at_25_C_kJ_per_mol": {"ωB97M-V": 198.6, "PBE0-D3(BJ)": 201.2, "r²SCAN-D4": 194.0, "LC-ωPBE-D3(BJ)": 205.0, "ωB97M-V in C-PCM": 197.1}, "range_over_the_methods_kJ_per_mol": 11.0, "that_range_as_percent_of_ωB97M-V's_barrier": 6, "by_ωB97M-V_it_runs": "from the separate reactants to saddle 1", "its_parts_by_ωB97M-V_kJ_per_mol": {"energy_in_a_vacuum": 85.7, "the_continuum": 62.3, "zero_point_energy": -1.9, "thermal_enthalpy": 3.3, "minus_T_times_entropy": 49.2}, "the_same_rise_by_the_structures'_B3LYP-D4_kJ_per_mol": 204.6}, "rates": [{"celsius": 25, "barrier_by_ωB97M-V_kJ_per_mol": 198.6, "log10_of_the_rate_per_second_with_1_mol_per_L_of_etchant_with_its_parts_together": {"ωB97M-V": -22.0, "PBE0-D3(BJ)": -22.4, "r²SCAN-D4": -21.2, "LC-ωPBE-D3(BJ)": -23.1, "ωB97M-V in C-PCM": -21.7}}, {"celsius": 80, "barrier_by_ωB97M-V_kJ_per_mol": 207.7, "log10_of_the_rate_per_second_with_1_mol_per_L_of_etchant_with_its_parts_together": {"ωB97M-V": -17.9, "PBE0-D3(BJ)": -18.2, "r²SCAN-D4": -17.2, "LC-ωPBE-D3(BJ)": -18.8, "ωB97M-V in C-PCM": -17.6}}], "net_reaction": {"about": "That bond's reaction with the neutral reagent, between separate molecules in the continuum with no explicit water, each at 1 mol/L but for water, which is pure. Against eight measured equilibria, ωB97M-V's net reactions are 28 kJ/mol (109%) too favourable for the four in which HF replaces a borate's OH, and 6 (47%) off on average for the rest. Against the NBS tables (Wagman et al., J. Phys. Chem. Ref. Data 11, Suppl. 2, 1982), ωB97M-V in SMD hydrates a lone HF 14 kJ/mol (43%) too weakly, and a water 4 kJ/mol (16%) too strongly, which by itself makes the side with HF too high.", "smiles": "F + [SiH3][Ge]([SiH3])([SiH3])[SiH3] >> [F][Ge]([SiH3])([SiH3])[SiH3] + [SiH4]", "free_energy_at_25_C_kJ_per_mol": {"ωB97M-V": -15.7, "PBE0-D3(BJ)": 3.3, "r²SCAN-D4": -11.9, "LC-ωPBE-D3(BJ)": -2.5, "CCSD(T)": -1.6, "ωB97M-V in C-PCM": -15.0}, "energy_without_thermal_terms_by_ωB97M-V_kJ_per_mol": -3.6}, "other_saddles_or_held_points": {"about": "These are the structures' own B3LYP-D4 energies, with no thermal terms, above the reactants' complex. None is on the paths above.", "list": [{"between": ["the products' complex", "a side reaction's product"], "is_a_saddle": true, "energy_kJ_per_mol": 109.5, "changing_bonds_ang": ["Ge–F 2.48", "Ge–H 2.01", "Si–F 2.73", "Si–H 1.52"]}, {"between": ["the reactants' complex", "an intermediate with the bond broken and nothing in its place"], "is_a_saddle": true, "energy_kJ_per_mol": 152.6, "changing_bonds_ang": ["Ge–Si 2.66", "Si–H 1.75", "F–H 1.41", "F–H 1.43", "O–H 1.03"]}]}, "starts_in_the_search": 9316, "series": ["Ge–SiH₃, with H or SiH₃ on the centre, in which what changes is the number of SiH₃ groups on the centre", "Ge–SiH₃, with OH or SiH₃ on the centre, in which what changes is the number of SiH₃ groups on the centre", "Ge–SiH₃, with F or SiH₃ on the centre, in which what changes is the number of SiH₃ groups on the centre", "Ge–SiH₃, with SiH₃ or OSiH₃ on the centre, in which what changes is the number of OSiH₃ groups on the centre", "Ge(SiH₃)₃–SiH₃ with each etchant"], "structures_ang": {"the separate cluster": ["Si 1.268 1.819 0.888", "Ge 0.002 -0.004 -0.002", "Si 0.537 -2.006 1.189", "Si -2.330 0.462 0.237", "Si 0.527 -0.278 -2.317", "H 2.724 1.554 0.752", "H 0.945 3.075 0.163", "H 0.954 2.010 2.329", "H 1.985 -2.316 1.057", "H 0.217 -1.847 2.632", "H -0.244 -3.152 0.654", "H -2.687 1.705 -0.496", "H -3.142 -0.658 -0.306", "H -2.676 0.644 1.672", "H -0.240 -1.415 -2.892", "H 1.978 -0.551 -2.487", "H 0.184 0.956 -3.072"], "the reactants' complex": ["Si -0.724 -4.359 0.485", "Ge 0.192 -2.152 0.341", "Si -1.583 -0.583 0.670", "Si 1.809 -1.873 2.082", "Si 1.285 -1.934 -1.775", "F -1.847 4.018 0.428", "O -2.203 2.590 -1.658", "O 1.598 1.859 -0.065", "O -0.199 1.242 -1.982", "O 0.142 3.429 1.567", "H -1.730 -4.577 -0.588", "H -1.388 -4.560 1.800", "H 0.350 -5.377 0.337", "H -2.495 -0.561 -0.502", "H -1.061 0.784 0.903", "H -2.367 -0.994 1.866", "H 1.177 -2.006 3.420", "H 2.418 -0.517 1.983", "H 2.894 -2.882 1.963", "H 0.295 -1.856 -2.879", "H 2.135 -3.135 -1.996", "H 2.158 -0.735 -1.816", "H -0.936 3.764 0.942", "H -2.087 3.152 -0.828", "H -1.281 1.978 -1.811", "H -2.951 1.987 -1.496", "H 1.911 1.064 0.398", "H 2.402 2.284 -0.408", "H 0.497 1.468 -1.307", "H 0.202 1.397 -2.852", "H 0.663 4.216 1.796", "H 0.722 2.868 0.980"], "saddle 1": ["Si 0.174 1.884 -1.079", "Ge 1.031 -0.277 -0.469", "Si -0.270 -1.965 0.631", "Si 2.375 -1.151 -2.274", "Si 3.240 -0.240 0.990", "F -0.850 -1.324 -2.353", "O -1.410 0.885 2.592", "O 1.040 1.590 2.012", "O -3.317 0.729 0.554", "O -2.901 -0.081 -2.028", "H 1.288 2.856 -0.975", "H -0.952 2.292 -0.211", "H -0.274 1.785 -2.488", "H -1.713 -1.658 0.545", "H 0.027 -3.259 -0.028", "H 0.149 -2.031 2.053", "H 2.211 -2.624 -2.299", "H 3.806 -0.809 -2.088", "H 1.878 -0.544 -3.531", "H 4.153 0.658 0.254", "H 3.458 -1.667 0.663", "H 3.339 -0.046 2.455", "H -1.722 -0.822 -2.213", "H 1.522 1.655 2.854", "H -1.514 0.076 3.116", "H -2.061 0.810 1.855", "H 1.656 0.612 1.158", "H 0.104 1.282 2.247", "H -4.024 0.171 0.918", "H -3.709 1.617 0.507", "H -3.051 0.190 -1.085", "H -3.683 -0.595 -2.284"], "the products' complex": ["Si -0.404 2.478 -2.598", "Ge -0.366 1.667 -0.336", "Si 0.894 2.941 1.268", "Si -2.424 0.711 0.466", "Si 3.769 0.475 -0.786", "F 0.694 0.139 -0.529", "O -0.686 -3.121 0.646", "O 0.885 -1.423 1.750", "O -0.546 -2.059 -1.690", "O -3.061 -2.977 1.654", "H -1.363 3.608 -2.675", "H 0.952 2.935 -2.988", "H -0.844 1.374 -3.486", "H 1.226 2.066 2.418", "H 2.134 3.458 0.643", "H 0.042 4.071 1.717", "H -2.166 -0.027 1.726", "H -3.383 1.816 0.711", "H -2.966 -0.214 -0.560", "H 3.420 -0.887 -1.258", "H 3.372 0.639 0.632", "H 5.240 0.656 -0.893", "H 3.098 1.496 -1.623", "H -0.712 -2.747 -0.310", "H -0.055 -2.493 1.159", "H -1.619 -3.053 1.055", "H -3.279 -3.755 2.192", "H 0.986 -0.800 1.001", "H -1.399 -1.756 -2.040", "H -0.064 -1.241 -1.451", "H 1.778 -1.758 1.930", "H -3.153 -2.220 2.256"]}, "run_times": ["search by a learned potential (OrbMol-v2) plus a model of solvation (32 atoms): 1,053 s on 32 vCPUs (AMD EPYC).", "convergence of saddles, with the descents to their ends, by B3LYP-D4 in C-PCM water, in PySCF, 3 runs (32 atoms): 1,070 to 4,755 s each on 16 vCPUs (AMD EPYC, Intel Xeon).", "relaxation of the lowest candidates by B3LYP-D4 in C-PCM water, in PySCF, 2 runs (32 atoms): 686 to 882 s each on 16 vCPUs (AMD EPYC).", "vibrations by B3LYP-D4 in C-PCM water, in PySCF, 3 runs (32 atoms): 794 to 886 s each on 32 vCPUs (AMD EPYC, Intel Xeon).", "search by a learned potential (OrbMol-v2) plus a model of solvation, 3 runs (14 to 17 atoms): 89 to 392 s each on 16 vCPUs (AMD EPYC).", "relaxation of the lowest candidates by B3LYP-D4 in C-PCM water, in PySCF (17 atoms): 152 s on 8 vCPUs (AMD EPYC).", "vibrations by B3LYP-D4 in C-PCM water, in PySCF, 2 runs (14 to 17 atoms): 138 to 336 s each on 16 vCPUs (AMD EPYC).", "relaxation of the lowest candidates by B3LYP-D4 in C-PCM water, in PySCF, 4 runs (2 to 15 atoms): 12 to 165 s each on 4 vCPUs (AMD EPYC, Intel Xeon).", "vibrations by B3LYP-D4 in C-PCM water, in PySCF, 3 runs (2 to 15 atoms): 7 to 311 s each on 4 vCPUs (AMD EPYC).", "search by a learned potential (OrbMol-v2) plus a model of solvation, 2 runs (2 to 5 atoms): 11 to 16 s each on 4 vCPUs (AMD EPYC).", "def2-TZVPD single points in PySCF, in four functionals in SMD water, and in ωB97M-V also in C-PCM and a vacuum, 3 runs (32 atoms): 565 to 839 s each on 8 vCPUs (AMD EPYC, Intel Xeon).", "def2-TZVPD single points in PySCF, in four functionals in SMD water, and in ωB97M-V also in C-PCM and a vacuum, 5 runs (2 to 17 atoms): 11 to 193 s each on 4 vCPUs (AMD EPYC)."]}